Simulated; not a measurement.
{"formula": "RbNa2NpI6", "space_group": "R3", "property": "band gap", "method": {"name": "HSE06, without phonons or spin–orbit coupling", "program": "dft", "known_error": "We have no test on such magnets, and in our tests on four magnetic dioxides of actinides HSE06 missed the measured gap by 0.3 eV on average."}, "notes": ["Spin–orbit coupling, which is left out, splits a partly filled f shell, and may change this gap markedly.", "Coordinates of k are in the reciprocal axes of the conventional cell.", "The remaining notes are on the crystal's structure and ground state.", "A partly filled 5f shell has several states in r²SCAN, and a calculation can end in one that is up to 0.1 eV per atom above the lowest, with another gap and another ranking of the magnetic orders.", "The ground state's moments on neptunium are the spins alone, without the orbital moments that spin–orbit coupling brings. The real moments on neptunium, and their order, may be quite different, or they may vanish.", "r²SCAN puts the filled 5f levels of neptunium too high and the empty ones too low, so the real gap may be much wider than r²SCAN's, as it was by 1.5 to 2 eV in our tests of three dioxides.", "r²SCAN+rVV10 can choose the wrong magnetic order, or give one to a crystal that really has none."], "caution": "The crystal's structure or ground state is in some doubt; see the notes after the results.", "values": {"band_gap_eV": 3.62, "gap_type": "direct", "valence_top_at": "Γ", "conduction_bottom_at": "Γ", "least_direct_gap_eV": 3.62, "band_gap_with_spin_orbit_eV": null}, "structure": {"cell": {"a": 8.099, "c": 22.388}, "sites": [["Rb", "3a", 0, 0, 0], ["Na", "3a", 0, 0, 0.1935], ["Na", "3a", 0, 0, 0.7089], ["Np", "3a", 0, 0, 0.5214], ["I", "9b", 0.0067, 0.3362, 0.114], ["I", "9b", 0.0773, 0.7353, 0.2778]], "relaxed_in": "r²SCAN+rVV10", "starting_structure": "a calculated one from the Alexandria database"}, "ground_state": {"method": "r²SCAN+rVV10", "program": "dft", "energy_above_hull_meV_per_atom": 52, "band_gap_eV": 1.89, "band_gap_with_spin_orbit_eV": 1.84, "magnetic_order": "ferromagnetic", "kind_of_order_is_decided_in_this_method": false}, "notes_on_the_results": {"notes": ["Both edges belong to the majority spin.", "The conduction bands are as low at the zone-boundary point k = (0, 0.5, 1), to within 0.01 eV.", "HSE06 with spin–orbit coupling isn't set up here for magnets. The change that the coupling makes in r²SCAN+rVV10 would leave a gap of 3.57 eV, but what it does to this partly filled shell there needn't hold in HSE06.", "The remaining notes are on the crystal's structure and ground state.", "The magnetic order is undecided, since the lowest states are too close to rank with confidence. The spins lie 8.1 Å or more apart and hardly couple, so they would be paramagnetic at all but the lowest temperatures.", "The gap depends on the order: in r²SCAN+rVV10 and on the same k-points, another state, with opposed spins and no net moment, has a gap that is 0.06 eV wider."]}, "run_times": {"this_property": ["HSE06 single point with band energies, 2 runs (10 atoms, 16 k-points, bands at 2 k-points, spin-polarised): 4.1 to 5.4 min each on 16 vCPUs (Intel Xeon).", "PBEsol+U single point, 2 runs (10 atoms, 9 k-points, spin-polarised): 19 to 69 s each on 4 vCPUs (Intel Xeon).", "PBEsol+U search for the lowest filling of the orbitals (10 atoms, 9 k-points, spin-polarised, light settings): 60 s on 4 vCPUs (Intel Xeon).", "Together these used 2.7 vCPU-hours."]}}